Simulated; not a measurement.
{"formula": "C6H2Br2Cl3NO", "space_group": "P2_1/c", "property": "Bader charges", "method": {"name": "r²SCAN+rVV10, with Bader's analysis of the density", "program": "our DFT code", "known_error": "In our tests on over 100 crystals, our DFT code's and VASP's mean charges of an element differed by 0.01 e in the median, and by about 0.3 e at most, in perchlorates, where our DFT code's match a calculation with all the electrons."}, "notes": ["Sites are numbered by element in the order of the structure's list, and are given only where an element's atoms differ by 0.05 e or more.", "A Bader charge is not an oxidation state: in a salt it's usually smaller, and in an alloy it also counts how the atoms share the space.", "Our own script averages the atoms' charges, and gives any maximum of the density on a bond between two like atoms of a non-metal or metalloid to those atoms.", "The remaining notes are on the crystal's structure and ground state.", "In a crystal of molecules, the gap in r²SCAN+rVV10 was typically 35 to 45% narrower than by G₀W₀ in our tests."], "values": {"mean_charges_e": {"C": 0.39, "H": 0.33, "O": -1.19, "N": -1.32, "Br": 0.01, "Cl": -0.16}, "charges_of_unlike_sites_e": {"C1": 1.06, "C2": 0.37, "C3": 0.41, "C4": 0.49, "C5": 0.03, "C6": -0.04, "H1": 0.54, "H2": 0.12, "Br1": 0.04, "Br2": -0.02}, "mean_basin_volumes_Å3": {"C": 8.9, "H": 4.2, "O": 16.9, "N": 13.4, "Br": 37.0, "Cl": 28.2}}, "structure": {"cell": {"a": 9.908, "b": 16.267, "c": 6.47, "beta": 102.96}, "sites": [["C", "4e", 0.0969, 0.0749, 0.2388], ["C", "4e", 0.1012, 0.1422, 0.0682], ["C", "4e", 0.2036, 0.0138, 0.2795], ["C", "4e", 0.3139, 0.592, 0.9586], ["C", "4e", 0.3213, -0.0008, 0.1996], ["C", "4e", 0.3899, 0.5673, 0.8119], ["H", "4e", 0.1257, 0.5491, 0.0186], ["H", "4e", 0.3543, 0.0332, 0.077], ["O", "4e", 0.005, 0.0785, 0.3369], ["N", "4e", 0.2028, 0.5429, 0.9381], ["Br", "4e", 0.3519, 0.6758, 0.1567], ["Br", "4e", 0.4449, 0.1143, 0.7225], ["Cl", "4e", 0.0499, 0.7024, 0.4753], ["Cl", "4e", 0.1143, 0.0973, 0.8221], ["Cl", "4e", 0.2503, 0.204, 0.1686]], "relaxed_in": "r²SCAN+rVV10", "starting_structure": "a measured one from the Crystallography Open Database"}, "ground_state": {"method": "r²SCAN+rVV10", "program": "our DFT code", "energy_above_hull_meV_per_atom": 228, "magnetic_order": "none"}, "run_times": {"this_property": ["Our DFT code, r²SCAN+rVV10 single point with Bader charges (60 atoms, 48 k-points): 72 s on 16 vCPUs (Intel Xeon)."]}}